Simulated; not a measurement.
{"material": "amorphous Hf₅₆Si₂₉Sc₁₅ oxide", "nominal_atomic_percent": {"Hf": 19.15, "O": 65.81, "Sc": 5.13, "Si": 9.91}, "how_its_cells_were_made": "The learned potential PET-MAD-S 1.6 cooled 6 melts of about 100 atoms (starting temperature 4300 to 4400 K) at 94 to 98 K/ps, with its pressure corrected to DFT's, to 45% of their starting temperature, and then to 300 K in a few ps. VASP, in r²SCAN+rVV10 without spin, then relaxed each glass's atoms and volume at 0 K. Springs kept the hot anions from pairing. So fast a quench leaves more disorder than a real glass has, and the composition may really crystallise or unmix.", "cell": "Number 2 of 6. One cell's values scatter about the glass's.", "atoms_in_the_cell": {"Hf": 19, "O": 64, "Sc": 4, "Si": 10}, "structure": {"method": "A learned potential's quench, last relaxed in r²SCAN+rVV10 by our DFT code.", "cubic_cell_side_angstrom": 10.718, "positions_angstrom": {"Hf": [[2.68, 3.08, 8.82], [3.26, 7.88, 4.03], [3.26, 5.2, 1.19], [9.31, 7.12, 1.32], [2.0, 1.63, 5.93], [5.67, 2.22, 6.29], [0.89, 5.97, 9.19], [3.25, 4.68, 5.99], [5.82, 7.19, 0.22], [8.97, 5.04, 5.3], [9.18, 1.59, 5.15], [6.25, 5.25, 2.75], [9.17, 10.44, 1.85], [6.1, 10.64, 10.57], [0.77, 2.34, 0.4], [3.26, 2.6, 3.05], [3.57, 7.23, 8.25], [6.52, 1.45, 3.17], [8.46, 6.46, 8.57]], "O": [[10.39, 0.5, 0.24], [7.26, 0.52, 1.35], [7.43, 5.52, 4.26], [1.89, 1.57, 9.64], [5.27, 5.39, 0.93], [5.37, 9.04, 0.61], [2.71, 5.2, 7.93], [7.36, 3.49, 2.44], [6.81, 7.14, 9.3], [4.91, 2.06, 1.73], [3.83, 3.62, 10.45], [7.22, 2.19, 5.05], [4.85, 2.01, 4.35], [7.55, 5.59, 6.85], [3.21, 6.87, 2.29], [9.41, 5.2, 1.95], [8.65, 8.18, 7.55], [1.15, 3.08, 7.26], [1.31, 9.15, 10.36], [0.23, 10.34, 2.95], [9.89, 6.66, 10.01], [5.37, 7.62, 3.71], [8.56, 0.83, 3.45], [3.94, 6.96, 10.11], [2.67, 9.39, 2.58], [10.14, 6.45, 4.88], [5.31, 4.33, 5.87], [2.35, 3.34, 4.78], [9.36, 3.21, 6.48], [7.27, 6.72, 1.58], [1.75, 6.19, 0.21], [5.68, 4.51, 8.39], [6.44, 2.99, 10.48], [4.92, 6.55, 6.92], [7.07, 2.41, 7.95], [10.25, 5.12, 7.8], [0.21, 0.9, 5.9], [4.45, 9.12, 5.4], [2.03, 1.2, 1.72], [8.88, 8.65, 2.71], [10.38, 10.15, 8.5], [8.11, 4.6, 9.35], [8.31, 0.15, 6.54], [0.41, 7.52, 2.13], [4.31, 4.42, 3.01], [7.48, 10.45, 9.3], [2.41, 0.85, 4.09], [9.88, 2.45, 8.95], [9.41, 9.02, 0.21], [9.87, 9.18, 5.6], [2.86, 6.26, 5.06], [1.11, 4.0, 9.78], [4.68, 1.21, 9.95], [7.16, 8.7, 5.48], [5.31, 0.38, 6.8], [9.79, 2.6, 1.5], [9.49, 3.45, 3.98], [1.61, 8.63, 5.02], [2.63, 10.57, 6.76], [2.05, 3.65, 1.72], [4.27, 9.06, 8.09], [1.57, 7.61, 8.0], [3.64, 2.6, 7.02], [6.06, 10.29, 3.67]], "Sc": [[8.73, 0.85, 8.41], [2.02, 8.04, 1.07], [10.56, 8.19, 3.99], [0.84, 9.29, 6.8]], "Si": [[10.33, 3.46, 7.78], [8.43, 9.21, 6.35], [5.92, 8.93, 4.49], [6.91, 3.61, 9.06], [4.94, 2.51, 0.15], [1.78, 0.02, 2.82], [4.17, 10.0, 6.8], [5.96, 5.34, 7.0], [10.61, 9.82, 10.08], [9.04, 3.71, 2.39]]}}, "density": {"method": "The volume that VASP's r²SCAN+rVV10 gave after the learned potential's quench.", "known_error": "It was 4% from the measured density (root mean square) in 45 oxide glasses and dense films.", "g_per_cm3": 6.58}, "thermal_conductivity": {"method": "Calculated by the harmonic theory of Allen and Feldman, in r²SCAN+rVV10 without spin, by our plane-wave PAW DFT code. That relaxed the cell's atoms again at its volume, to 0.003 eV/Å, and found its force constants by perturbation theory, at 500 eV and Γ. They were interpolated to 4×4×4 wavevectors, with the long-ranged forces of the Born charges. A mode's diffusivity sums its couplings to the others by the heat flux, and we gave that sum's delta function a Gaussian's standard deviation of 1.3 meV, which is four spacings of the lower half of the modes. The modes have Bose–Einstein statistics, and the structure is frozen at every temperature. Anharmonicity, the long free paths of sound waves, any electrons' heat and a film's interfaces are left out.", "known_error": "It usually reads low, and it failed its check on films. For about 55 bulk oxide glasses at room temperature, it gave a median 0.8 of the measured value, and 0.65 to 1.1 for eight in ten. About a quarter of those were measured as diffusivities, which we multiplied by our own heat capacities. For 19 oxide and nitride films the median was 0.8 too, but that range was 0.5 to 1.6, and it predicted the changes between one laboratory's films no better than assuming none. In–Zn and In–Ga–Zn oxides read 0.45 to 0.75, and no oxide of Hf or Zr could be checked. Other temperatures are nearly unchecked, and the cold values can be much lower still, as Si₃N₄'s was at 100 K.", "cautions": ["Some of these results are doubtful; see the notes after them."], "at_300_k_w_per_m_k": 0.684, "along_x_y_and_z_at_300_k_w_per_m_k": [0.679, 0.698, 0.675], "by_temperature_w_per_m_k": {"100 K": 0.35, "150 K": 0.474, "200 K": 0.566, "250 K": 0.634, "300 K": 0.684, "400 K": 0.75, "500 K": 0.79, "600 K": 0.814}, "notes_on_the_results": {"cautions": ["In this cell, some interpolated modes away from Γ are imaginary, and are left out."]}}, "dielectric_response": {"method": "Perturbation theory in r²SCAN+rVV10 by our DFT code, on a shifted 2×2×2 mesh, with the ions' part from the harmonic modes at Γ. One soft mode can dominate that part in a cell.", "known_error": "These weren't themselves checked against measurements. In 356 oxide cells both constants were a median 2% above those of a method in VASP, whose static constant erred by about 25% against measured oxides. That one was 1.6 to 1.8 times too high for five of nine films with much La or Zr, and only 0.4 to 0.6 of the four highest measured constants, those of Nb₂O₅, SrTa₂O₆, LaLuO₃ and a bismuth borate.", "electronic_dielectric_constant": 3.63, "static_dielectric_constant": 15.0, "mean_born_charges_e": {"Hf": 4.82, "O": -2.21, "Sc": 3.8, "Si": 3.48}}, "run_times": ["r²SCAN+rVV10 relaxation, perturbation theory with a field and Allen–Feldman sums in our DFT code (97 atoms): 646 s on 16 vCPUs (AMD EPYC)."]}